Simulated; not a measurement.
{"formula": "Ti4FeIr5", "space_group": "P4/mmm", "property": "orbital make-up of the electronic states", "method": {"name": "r²SCAN, with Löwdin's projections of the states", "program": "our DFT code", "known_error": "In our tests on 61 crystals, our DFT code and VASP agreed within 0.05 eV on a centre and 1 point on a share nine times in ten, but another choice of orbitals often changes a share by 10 to 60% of itself, and typically moves a centre by 0.1 eV, or by 0.3 for an early metal's d and 0.7 for a metal's p."}, "notes": ["Our DFT code projects the states on free atoms' orbitals, made orthogonal by Löwdin's method, and our own script averages over energy, so counts and shares are approximate.", "A shell's centre is the mean energy of the middle 80% of its filled states, over all its element's atoms, and its marks are the means around their 10% and 90% points. Its count includes its share of the bonds, so a formally empty shell has one too.", "Energies are from the Fermi level, and states are counted down to −12 eV, or −17 for Ti 3d. A shell may have gaps between its marks, so its centre is a mean and needn't be a level. Weight in a distant band can pull a mark far out, and the centre too.", "Densities of states are of both spins, and are converged to about 5%, except beside narrow peaks and in dips. Those at the Fermi level are averaged over about 0.1 eV, so beside a steep edge they take in its tail.", "The rest of the states lies in shells that aren't named, such as most elements' outer s, or in no orbital, as between the atoms. Most metals' empty p shells aren't projected on, so their neighbours' counts and shares take in part of that weight.", "These states are calculated without spin–orbit coupling, which would split Ir 5d.", "The remaining notes are on the crystal's structure and ground state.", "r²SCAN puts the magnetic metals Cr, Fe and Co too low in energy beside many of their compounds, so one that has been made can seem unstable, most of all where that element is among its competing phases.", "r²SCAN can give a metal moments that are too large, or that the real one lacks, and can choose the wrong order."], "caution": "The crystal's structure or ground state is in some doubt; see the notes after the results.", "values": {"filled_shells": {"Ti 3d": {"electrons_per_atom": 2.8, "centre_eV": -3.23, "lower_mark_eV": -5.6, "upper_mark_eV": -0.6}, "Fe 3d": {"electrons_per_atom": 6.5, "centre_eV": -3.44, "lower_mark_eV": -5.6, "upper_mark_eV": -0.9}, "Ir 5d": {"electrons_per_atom": 8.0, "centre_eV": -3.79, "lower_mark_eV": -5.6, "upper_mark_eV": -1.7}}, "states_at_the_fermi_level_per_eV_per_atom": 0.78, "mean_states_per_eV_per_atom_in_ranges_from_the_fermi_level": {"−1.5 to 0 eV": 0.45, "−0.3 to 0 eV": 0.75, "0 to 0.3 eV": 1.05, "0 to 1.5 eV": 1.4}, "shares_at_the_fermi_level_percent": {"Ti 3d": 45, "Ir 5d": 36, "Fe 3d": 8, "the rest": 11}, "states_at_the_fermi_level_per_eV_per_atom_of_its_element": {"Ti 3d": 0.88, "Fe 3d": 0.62, "Ir 5d": 0.56}}, "structure": {"cell": {"a": 3.184, "c": 14.448}, "sites": [["Ti", "2g", 0, 0, 0.1881], ["Ti", "2g", 0, 0, 0.3971], ["Fe", "1a", 0, 0, 0], ["Ir", "1d", 0.5, 0.5, 0.5], ["Ir", "2h", 0.5, 0.5, 0.0966], ["Ir", "2h", 0.5, 0.5, 0.2972]], "relaxed_in": "r²SCAN", "starting_structure": "a calculated one from the Alexandria database"}, "ground_state": {"method": "r²SCAN", "program": "our DFT code", "energy_above_hull_meV_per_atom": 86, "magnetic_order": "ferromagnetic", "kind_of_order_is_decided_in_this_method": false}, "notes_on_the_results": {"notes": ["Within 1.5 eV of the Fermi level the density of states, per eV and atom and averaged over about 0.1 eV, is highest (1.61) at +1.45 eV. Within 1.5 eV of the Fermi level it is lowest (0.23) at −0.85 eV.", "The remaining notes are on the crystal's structure and ground state.", "The magnetic order is undecided, since the lowest states are too close to rank with confidence."]}, "run_times": {"this_property": ["Our DFT code, r²SCAN single point with density of states (10 atoms, 363 k-points, 2,205-point k-mesh for the density of states, spin-polarised): 37 s on 16 vCPUs (Intel Xeon)."]}}